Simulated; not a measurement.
{"material": "amorphous SiO₂/largely crystalline HfO₂ with an oxide layer of 75% W and 25% Ce", "family": "dipole layers between amorphous silica and largely crystalline hafnia", "design": {"dopant": "W", "codopant": "Ce", "share": 25}, "added_cations_1e14_per_cm2": {"Ce": 1.81, "W": 5.44}, "method": "Learned potentials made this structure. NEP89 quenched the two films, and PET-MAD relaxed them, and then, with every mass set to 25 u, melted the middle of the stack at 5000 K, held it at 3200 K for 4.5 ps, cooled it to 1400 K in 9 ps and then to 100 K, and relaxed it. r²SCAN at 500 eV (PAW, Γ point, dipole correction) then relaxed it for up to 12 steps, towards 0.12 eV/Å. Atoms tagged 0 stayed where the potentials put them, and those tagged 2 moved as one body. The undoped stacks' and crystalline oxides' values were calculated beforehand in the DFT code, with the same PAW files. A threshold shift is the vacuum step of a blank, which is the same stack with a layer of HfO₂, less this stack's.", "check_against_measurements": "This method missed its check: for six elements, differences between mean shifts were 0.32 V off, where 0.25 was allowed and predicting no change gives 0.44. That supports a large change's direction, and not its size. The other quantities are unchecked. No measured shift was compared for Ce. No measured shift was compared for W.", "limits": "There is no silicon channel, gate metal or fixed charge, and the layer was put at the interface by hand. The potentials have no explicit long-range electrostatics. PET-MAD's energies favour large dipoles more than r²SCAN's do, so it probably exaggerates differences between layers. The slab's free faces can set its gap. The melt's height is fixed by an assumed volume for each oxide, which the added thickness mostly repeats.", "note": "This is one small glass. Its step scatters from glass to glass by 0.6 to 1.2 V, depending on the layer, so only the mean of many is a prediction. A state's shares are as the DFT code divides it among the atoms, and another division would give other shares.", "zero_of_the_shifts": "The blank only adds HfO₂ to HfO₂, which should shift nothing, yet its vacuum step lies 0.26 ± 0.05 V from that of the stack with no layer, for an unknown cause. So the zero of these shifts is unsure by about that much, and those from the blank were mostly more negative than the measured ones.", "threshold_shift_of_all_cells_V": {"mean": -0.38, "standard_error": 0.066, "cells": 123, "mean_from_the_stack_with_no_layer": -0.108}, "left_out_of_the_mean_because": "the gap was under 0.2 eV", "r2SCAN": {"vacuum_step_hafnia_less_silica_eV": -2.746, "slab_gap_eV": 0.029, "highest_filled_state_shares": {"O": 0.95, "Si": 0.05, "Hf": 0.0, "W": 0.0, "Ce": 0.0}, "lowest_empty_state_shares": {"O": 0.04, "Si": 0.0, "Hf": 0.0, "W": 0.0, "Ce": 0.95}, "threshold_shift_V": 0.819, "largest_force_left_eV_per_angstrom": 0.273, "dopants": {"Ce": {"effective_coordination_number": 6.34, "oxygen_bond_angstrom": 2.32, "share_of_its_oxygens_on_Si": 0.09, "share_of_its_oxygens_on_Hf": 0.45}, "W": {"effective_coordination_number": 5.01, "oxygen_bond_angstrom": 1.86, "share_of_its_oxygens_on_Si": 0.19, "share_of_its_oxygens_on_Hf": 0.31}}, "Si_O_Si_bridges": 44, "oxygens_on_one_Si": 8, "O_O_bonds": 0}, "structure_from_the_learned_potentials": {"cell_angstrom": [10.5, 10.5, 30.0], "elements": "O O O O Si O O Si Si Si O O Si O O O O Si Si O O O O O Si Si O Si O O O O O Si Si Si O Si Si Si Si O O O O O O Si O O O O O O O O O O Si Si Si O O Si O O Si O O O Si O O O O O Hf O O Hf O O O O Hf O O O O O O O Hf O Hf O Hf O O Hf O O Hf Hf Hf Hf O Hf Hf O O Hf O O Hf O O O O O O Hf Hf O Hf O O O O O Hf Hf Hf O O Hf O Hf O O Hf O O O W W O W O Ce O W O O O W O O O O O O O O O O O O O Ce O O W O", "tags": "101101000001100010010001011001010111111110001101100101011110111010010001211112222122122111112211122211121112211212122121211121121212222212211222111111111111111111111111111111", "positions_angstrom": [[2.23, 6.319, 10.33], [8.428, 9.501, 7.232], [1.184, 2.492, 9.448], [1.592, 7.125, 13.398], [6.46, 1.243, 5.756], [8.01, 8.547, 12.385], [7.334, 5.438, 5.472], [0.918, 10.482, 6.27], [5.293, 10.36, 8.0], [8.407, 6.592, 5.931], [3.147, 2.494, 5.839], [7.057, 6.362, 11.127], [7.148, 7.986, 11.074], [2.041, 4.934, 5.809], [6.105, 4.55, 7.722], [6.341, 0.931, 7.348], [4.959, 10.281, 9.544], [0.314, 2.493, 8.082], [7.405, 8.448, 7.928], [1.818, 9.926, 9.913], [0.814, 1.424, 6.992], [8.409, 8.034, 5.1], [5.873, 8.886, 7.539], [4.668, 5.253, 9.953], [0.693, 5.272, 6.676], [4.987, 10.113, 11.139], [5.513, 1.094, 11.597], [3.574, 0.929, 5.884], [9.287, 2.164, 8.476], [5.192, 2.651, 9.372], [3.861, 0.274, 7.359], [9.741, 0.465, 17.441], [2.281, 0.068, 5.372], [0.53, 9.391, 9.078], [3.007, 6.377, 13.87], [9.646, 3.255, 12.184], [8.823, 4.618, 12.012], [0.783, 6.356, 9.489], [8.978, 1.272, 9.785], [7.261, 4.914, 11.816], [2.097, 10.314, 11.446], [7.872, 6.982, 7.423], [10.147, 10.115, 5.321], [5.003, 0.852, 5.086], [1.099, 9.586, 12.494], [0.205, 7.903, 9.58], [0.218, 3.897, 7.341], [6.19, 2.136, 10.541], [7.372, 3.925, 15.472], [9.927, 5.966, 5.906], [1.153, 6.205, 7.904], [6.614, 7.456, 14.391], [7.592, 0.254, 5.095], [2.143, 9.778, 14.965], [3.555, 4.084, 7.849], [7.371, 1.205, 9.911], [3.613, 5.693, 12.524], [6.671, 3.546, 11.193], [1.672, 2.806, 10.964], [6.264, 4.364, 6.09], [3.336, 5.321, 10.931], [9.798, 10.383, 9.579], [10.297, 5.225, 9.947], [4.898, 4.13, 8.763], [9.367, 1.998, 11.2], [6.743, 2.852, 5.641], [3.355, 4.049, 6.224], [0.708, 3.534, 12.06], [0.94, 9.397, 7.474], [4.732, 4.597, 5.535], [8.635, 9.6, 5.623], [7.566, 8.435, 9.569], [4.638, 9.522, 23.099], [8.014, 8.749, 16.0], [0.834, 7.712, 21.056], [3.18, 2.705, 19.184], [9.672, 4.151, 19.389], [7.407, 0.776, 24.859], [2.109, 9.52, 22.893], [0.867, 2.523, 24.481], [7.407, 7.778, 24.87], [6.533, 5.152, 18.934], [7.406, 4.271, 24.865], [4.964, 4.276, 24.907], [4.317, 0.931, 18.87], [4.963, 7.77, 24.91], [4.642, 2.525, 23.094], [8.575, 7.789, 21.289], [6.012, 4.395, 21.189], [3.283, 4.282, 21.235], [0.802, 9.302, 19.038], [3.344, 7.748, 21.156], [6.112, 2.523, 24.488], [9.885, 9.522, 23.102], [1.857, 6.533, 16.858], [5.713, 8.45, 17.453], [4.735, 4.118, 19.615], [4.965, 0.775, 24.91], [7.358, 6.031, 22.91], [6.11, 9.522, 24.491], [8.918, 6.062, 19.506], [5.02, 0.46, 17.064], [7.181, 2.555, 20.874], [0.862, 6.023, 24.484], [1.921, 2.587, 20.731], [2.132, 9.491, 20.789], [2.168, 0.748, 17.752], [3.524, 7.773, 23.379], [6.106, 6.024, 24.491], [0.964, 6.357, 18.751], [0.857, 0.719, 20.514], [8.771, 7.774, 23.392], [5.754, 8.726, 11.42], [7.356, 9.524, 22.906], [7.272, 5.983, 20.743], [4.641, 6.025, 23.091], [10.219, 4.277, 24.912], [8.587, 4.169, 21.207], [2.16, 7.776, 24.857], [8.176, 0.778, 21.237], [9.887, 6.026, 23.098], [2.118, 6.045, 20.677], [7.345, 9.435, 20.755], [3.228, 0.794, 21.229], [3.527, 4.274, 23.376], [5.486, 3.285, 17.76], [7.97, 2.919, 19.048], [2.114, 2.525, 22.893], [6.126, 7.656, 20.361], [2.16, 4.27, 24.85], [4.585, 7.831, 18.978], [3.529, 0.773, 23.376], [8.775, 4.275, 23.391], [10.22, 0.774, 24.91], [9.889, 2.527, 23.098], [0.865, 9.52, 24.483], [3.698, 5.929, 19.223], [8.777, 0.774, 23.388], [2.16, 0.771, 24.847], [8.972, 6.088, 14.809], [9.982, 7.753, 19.625], [2.111, 6.029, 22.897], [10.218, 7.771, 24.914], [7.362, 2.529, 22.904], [7.699, 9.072, 14.221], [0.973, 8.69, 14.157], [0.771, 7.712, 15.851], [7.294, 5.834, 14.868], [9.001, 4.443, 17.485], [7.305, 10.206, 17.468], [8.527, 9.157, 19.138], [7.174, 3.984, 17.436], [0.82, 4.387, 20.666], [3.58, 9.842, 11.858], [7.544, 1.984, 16.657], [7.803, 2.125, 14.752], [0.4, 2.507, 18.999], [9.205, 2.786, 13.721], [3.265, 7.771, 17.262], [2.038, 1.399, 11.648], [9.727, 8.95, 14.162], [3.588, 9.553, 19.321], [6.351, 2.087, 13.901], [2.954, 3.75, 10.914], [3.95, 7.59, 14.412], [8.335, 0.39, 14.627], [6.682, 5.758, 16.623], [6.15, 10.351, 19.422], [2.593, 5.551, 15.23], [4.317, 9.182, 15.736], [6.113, 9.879, 14.264], [5.423, 2.166, 20.116], [0.598, 0.656, 18.53], [6.623, 5.032, 13.323]]}, "structure_after_r2SCAN": {"cell_angstrom": [10.5, 10.5, 30.0], "elements": "O O O O Si O O Si Si Si O O Si O O O O Si Si O O O O O Si Si O Si O O O O O Si Si Si O Si Si Si Si O O O O O O Si O O O O O O O O O O Si Si Si O O Si O O Si O O O Si O O O O O Hf O O Hf O O O O Hf O O O O O O O Hf O Hf O Hf O O Hf O O Hf Hf Hf Hf O Hf Hf O O Hf O O Hf O O O O O O Hf Hf O Hf O O O O O Hf Hf Hf O O Hf O Hf O O Hf O O O W W O W O Ce O W O O O W O O O O O O O O O O O O O Ce O O W O", "tags": "101101000001100010010001011001010111111110001101100101011110111010010001211112222122122111112211122211121112211212122121211121121212222212211222111111111111111111111111111111", "positions_angstrom": [[2.346, 6.405, 10.312], [8.428, 9.501, 7.232], [1.23, 2.472, 9.414], [2.114, 7.162, 13.25], [6.46, 1.243, 5.756], [8.164, 8.617, 12.318], [7.334, 5.438, 5.472], [0.918, 10.482, 6.27], [5.293, 10.36, 8.0], [8.407, 6.592, 5.931], [3.147, 2.494, 5.839], [7.129, 6.387, 11.209], [7.229, 8.011, 11.082], [2.041, 4.934, 5.809], [6.105, 4.55, 7.722], [6.341, 0.931, 7.348], [4.988, 10.254, 9.546], [0.314, 2.493, 8.082], [7.405, 8.448, 7.928], [1.828, 9.937, 9.913], [0.814, 1.424, 6.992], [8.409, 8.034, 5.1], [5.873, 8.886, 7.539], [4.771, 5.326, 9.862], [0.693, 5.272, 6.676], [5.043, 10.119, 11.135], [5.487, 1.127, 11.572], [3.574, 0.929, 5.884], [9.287, 2.164, 8.476], [5.18, 2.644, 9.36], [3.861, 0.274, 7.359], [10.195, 0.103, 17.31], [2.281, 0.068, 5.372], [0.546, 9.384, 9.076], [3.49, 6.338, 13.757], [9.781, 3.257, 12.097], [8.894, 4.575, 11.941], [0.88, 6.371, 9.496], [8.993, 1.251, 9.771], [7.33, 4.881, 11.767], [2.183, 10.357, 11.415], [7.872, 6.982, 7.423], [10.147, 10.115, 5.321], [5.003, 0.852, 5.086], [1.198, 9.671, 12.529], [0.253, 7.894, 9.601], [0.218, 3.897, 7.341], [6.203, 2.137, 10.509], [7.574, 3.592, 15.335], [9.927, 5.966, 5.906], [1.153, 6.205, 7.904], [7.16, 7.23, 14.277], [7.592, 0.254, 5.095], [2.506, 9.651, 14.876], [3.555, 4.084, 7.849], [7.39, 1.182, 9.929], [3.963, 5.676, 12.372], [6.722, 3.558, 11.089], [1.792, 2.838, 10.88], [6.264, 4.364, 6.09], [3.464, 5.379, 10.837], [9.804, 10.36, 9.566], [10.484, 5.189, 9.996], [4.898, 4.13, 8.763], [9.439, 1.979, 11.171], [6.743, 2.852, 5.641], [3.355, 4.049, 6.224], [0.841, 3.536, 11.995], [0.94, 9.397, 7.474], [4.732, 4.597, 5.535], [8.635, 9.6, 5.623], [7.585, 8.434, 9.564], [5.198, 9.115, 22.938], [8.669, 8.466, 15.972], [1.365, 7.303, 20.878], [3.684, 2.305, 19.074], [10.187, 3.783, 19.18], [7.967, 0.369, 24.698], [2.669, 9.113, 22.732], [1.427, 2.115, 24.32], [7.967, 7.371, 24.709], [7.016, 4.814, 18.81], [7.967, 3.864, 24.704], [5.524, 3.869, 24.746], [4.815, 0.533, 18.974], [5.523, 7.363, 24.749], [5.202, 2.117, 22.933], [9.138, 7.381, 21.137], [6.57, 4.005, 21.065], [3.807, 3.885, 21.099], [1.288, 8.92, 18.906], [3.884, 7.342, 21.008], [6.672, 2.116, 24.326], [10.445, 9.115, 22.941], [2.27, 6.272, 16.681], [6.186, 8.154, 17.374], [5.266, 3.739, 19.511], [5.525, 0.368, 24.749], [7.918, 5.624, 22.749], [6.67, 9.115, 24.33], [9.41, 5.672, 19.324], [5.422, 0.168, 17.11], [7.759, 2.157, 20.716], [1.422, 5.616, 24.322], [2.399, 2.214, 20.578], [2.622, 9.069, 20.628], [2.592, 0.34, 17.544], [4.084, 7.366, 23.218], [6.666, 5.616, 24.33], [1.43, 5.95, 18.569], [1.411, 0.326, 20.38], [9.331, 7.367, 23.231], [5.868, 8.785, 11.498], [7.917, 9.117, 22.745], [7.804, 5.594, 20.592], [5.201, 5.618, 22.93], [10.779, 3.869, 24.751], [9.153, 3.771, 21.044], [2.72, 7.369, 24.696], [8.753, 0.38, 21.083], [10.447, 5.619, 22.937], [2.638, 5.64, 20.522], [7.892, 9.037, 20.597], [3.81, 0.367, 21.045], [4.087, 3.867, 23.214], [5.969, 2.926, 17.662], [8.471, 2.564, 18.884], [2.674, 2.118, 22.732], [6.662, 7.272, 20.237], [2.72, 3.863, 24.689], [5.096, 7.416, 18.871], [4.089, 0.366, 23.215], [9.335, 3.868, 23.229], [10.78, 0.367, 24.749], [10.45, 2.119, 22.937], [1.425, 9.113, 24.322], [4.206, 5.523, 19.106], [9.337, 0.367, 23.226], [2.72, 0.364, 24.686], [9.333, 5.586, 14.662], [10.477, 7.357, 19.454], [2.671, 5.622, 22.736], [10.778, 7.364, 24.753], [7.922, 2.122, 22.743], [8.185, 8.835, 14.224], [1.342, 8.576, 14.055], [1.242, 7.565, 15.758], [7.644, 5.53, 14.782], [9.453, 4.062, 17.282], [7.705, 9.861, 17.308], [9.027, 8.758, 18.983], [7.62, 3.646, 17.28], [1.341, 4.011, 20.489], [3.633, 9.787, 11.828], [8.019, 1.642, 16.485], [8.238, 1.813, 14.592], [0.9, 2.116, 18.884], [9.506, 2.765, 13.668], [3.737, 7.395, 17.182], [2.222, 1.446, 11.574], [10.047, 8.357, 13.963], [4.059, 9.115, 19.177], [6.817, 1.709, 13.693], [3.04, 3.821, 10.791], [4.466, 7.484, 14.351], [8.978, 0.151, 14.333], [7.125, 5.474, 16.556], [6.634, 9.986, 19.396], [3.005, 5.419, 15.013], [4.618, 9.062, 15.797], [6.685, 9.699, 14.879], [5.955, 1.818, 20.062], [1.066, 0.264, 18.378], [6.735, 4.853, 13.302]]}, "run_times": ["melt and quench of 2 cells with the learned potential PET-MAD, 64 runs (174 atoms): 2,205 to 5,605 s each on 4 vCPUs (AMD EPYC, Intel Xeon).", "r²SCAN relaxation, 128 runs (174 atoms): 479 to 16,549 s each on 16 vCPUs (AMD EPYC, Intel Xeon).", "HSE06 single point, 4 runs (174 atoms): 662 to 1,140 s each on 16 vCPUs (AMD EPYC, Intel Xeon)."]}